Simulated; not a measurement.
{"formula": "Co3P6O20", "space_group": "C222_1", "property": "electric field gradients and quadrupole couplings", "method": {"name": "r²SCAN+U (U = 2.3 eV on Co)", "program": "dft", "known_error": "In our tests on 74 crystals, none a known magnet or with a U, 83 quadrupole couplings lay typically 10% from the measured ones, but small ones can be far off, and in four salts with nearly degenerate d orbitals Fe's Mössbauer splittings were mostly 1.6 to 3 times too large."}, "notes": ["The gradients are for atoms at rest. Vzz is the tensor's principal value of largest size. A coupling is the size of eQVzz/h, for the isotope's tabulated quadrupole moment Q (Stone, IAEA, INDC(NDS)-0833, 2021). A site's number counts its element's sites in the structure's order.", "The gradients are those of the magnetic state, whose order, uneven filling of the orbitals or slight distortion can give a site a gradient or an asymmetry that the structure's symmetry forbids. Where it makes a site's atoms differ, the largest is given. An NQR line leaves out the hyperfine field of that order, which would split it.", "The remaining notes are on the crystal's structure and ground state.", "In our tests on oxides, the gap in r²SCAN with a U missed measured ones by 0.5 eV on average, and was about as often too wide as too narrow.", "r²SCAN+U can choose the wrong magnetic order, or give one to a crystal that really has none."], "caution": "Some of these results are doubtful; see the notes after them.", "structure": {"cell": {"a": 10.123, "b": 13.142, "c": 12.239}, "sites": [["Co", "4a", 0.1392, 0, 0], ["Co", "4b", 0, 0.2422, 0.25], ["Co", "4b", 0, 0.7002, 0.25], ["P", "8c", 0.0556, 0.2031, 0.5151], ["P", "8c", 0.2313, 0.1394, 0.683], ["P", "8c", 0.2377, 0.0602, 0.2229], ["O", "8c", 0.0105, 0.2874, 0.5921], ["O", "8c", 0.0318, 0.1095, 0.9731], ["O", "8c", 0.0772, 0.2405, 0.4016], ["O", "8c", 0.1242, 0.3479, 0.2021], ["O", "8c", 0.1295, 0.137, 0.2108], ["O", "8c", 0.1307, 0.4007, 0.7625], ["O", "8c", 0.1387, 0.194, 0.7582], ["O", "8c", 0.1942, 0.0212, 0.6857], ["O", "8c", 0.1992, 0.1673, 0.5595], ["O", "8c", 0.2448, 0.5004, 0.6166]], "relaxed_in": "r²SCAN+U (U = 2.3 eV on Co)", "starting_structure": "a calculated one from the Materials Project"}, "values": {"sites": {"Co1": {"Vzz_1e21_V_per_m2": 15.8, "asymmetry": 0.84, "Vzz_axis": "at 48° to its shortest bond (to O)", "isotope": "59Co", "quadrupole_coupling_size_MHz": 160, "highest_NQR_line_MHz": 31.8}, "Co2": {"Vzz_1e21_V_per_m2": 21.5, "asymmetry": 0.09, "Vzz_axis": "at 45° to its shortest bond (to O)", "isotope": "59Co", "quadrupole_coupling_size_MHz": 218, "highest_NQR_line_MHz": 46.7}, "Co3": {"Vzz_1e21_V_per_m2": 7.36, "asymmetry": 0.13, "Vzz_axis": "at 45° to its shortest bond (to O)", "isotope": "59Co", "quadrupole_coupling_size_MHz": 74.7, "highest_NQR_line_MHz": 16.0}, "P1": {"Vzz_1e21_V_per_m2": 5.33, "asymmetry": 0.66}, "P2": {"Vzz_1e21_V_per_m2": -5.71, "asymmetry": 0.54}, "P3": {"Vzz_1e21_V_per_m2": 4.74, "asymmetry": 0.23}, "O1": {"Vzz_1e21_V_per_m2": 8.13, "asymmetry": 0.88, "isotope": "17O", "quadrupole_coupling_size_MHz": 5.03, "highest_NQR_line_MHz": 1.36}, "O2": {"Vzz_1e21_V_per_m2": 10.5, "asymmetry": 0.27, "isotope": "17O", "quadrupole_coupling_size_MHz": 6.51, "highest_NQR_line_MHz": 1.92}, "O3": {"Vzz_1e21_V_per_m2": 9.21, "asymmetry": 0.12, "isotope": "17O", "quadrupole_coupling_size_MHz": 5.7, "highest_NQR_line_MHz": 1.71}, "O4": {"Vzz_1e21_V_per_m2": 9.64, "asymmetry": 0.3, "isotope": "17O", "quadrupole_coupling_size_MHz": 5.97, "highest_NQR_line_MHz": 1.76}, "O5": {"Vzz_1e21_V_per_m2": 10.3, "asymmetry": 0.03, "isotope": "17O", "quadrupole_coupling_size_MHz": 6.36, "highest_NQR_line_MHz": 1.91}, "O6": {"Vzz_1e21_V_per_m2": 9.29, "asymmetry": 0.11, "isotope": "17O", "quadrupole_coupling_size_MHz": 5.75, "highest_NQR_line_MHz": 1.72}, "O7": {"Vzz_1e21_V_per_m2": 9.46, "asymmetry": 0.25, "isotope": "17O", "quadrupole_coupling_size_MHz": 5.86, "highest_NQR_line_MHz": 1.74}, "O8": {"Vzz_1e21_V_per_m2": 13.1, "asymmetry": 0.53, "isotope": "17O", "quadrupole_coupling_size_MHz": 8.08, "highest_NQR_line_MHz": 2.31}, "O9": {"Vzz_1e21_V_per_m2": 12.7, "asymmetry": 0.51, "isotope": "17O", "quadrupole_coupling_size_MHz": 7.87, "highest_NQR_line_MHz": 2.26}, "O10": {"Vzz_1e21_V_per_m2": 8.6, "asymmetry": 0.22, "isotope": "17O", "quadrupole_coupling_size_MHz": 5.32, "highest_NQR_line_MHz": 1.58}}}, "ground_state": {"method": "r²SCAN+U", "program": "dft", "energy_above_hull_meV_per_atom": 88, "magnetic_order": "ferrimagnetic", "kind_of_order_is_decided_in_this_method": false}, "notes_on_the_results": {"notes": ["By Löwdin's projections, Co1's d orbitals hold 6.85 electrons, and dxy + dx²−y² − (dxz + dyz)/2 − dz² is +0.58, with z along the axis of Vzz; Co2's d orbitals hold 6.72 electrons, and dxy + dx²−y² − (dxz + dyz)/2 − dz² is +0.73, with z along the axis of Vzz; Co3's d orbitals hold 6.70 electrons, and dxy + dx²−y² − (dxz + dyz)/2 − dz² is +0.29, with z along the axis of Vzz. These counts move charge from anions to cations, so they compare only between sites with like neighbours, and to about 0.03 electron. A positive imbalance makes Vzz more positive, but uneven p orbitals, which aren't counted, often outweigh it.", "Where the asymmetry is near 1, Vzz's sign and axis say little.", "The remaining notes are on the crystal's structure and ground state.", "Started from a learned potential's guess instead, DFT relaxes the crystal into another form, with space group C222_1 and 13.43 Å³ per atom, which is 7 meV per atom lower, and which the energy above the hull doesn't count.", "The magnetic order is undecided, since the lowest states are too close to rank with confidence.", "The electrons with a U may settle in several states, and this is the lowest that a search found in this cell."]}, "run_times": {"this_property": ["r²SCAN+U single point with electric field gradients (58 atoms, 64 k-points, spin-polarised): 4.0 min on 16 vCPUs (AMD EPYC).", "r²SCAN+U single point (58 atoms, 64 k-points, spin-polarised): 5.3 min on 16 vCPUs (AMD EPYC).", "Together these used 2.5 vCPU-hours."]}}